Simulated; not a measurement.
{"series": "Guests making the same hops into vacancies of amorphous Ti₃₅Al₁₅N₅₀, in which only the guest changes", "guest": "Mg", "host": "amorphous Ti₃₅Al₁₅N₅₀", "what": "One Mg atom on a site of Ti, hopping into a vacancy of that site's element beside it. A real glass needn't diffuse by vacancies, which can close up, above all when it's warm.", "method": "Plane-wave PAW DFT in our DFT code, in neutral cells at the host's own lattice, with a Gaussian smearing of 0.1 eV and no vibrational terms. r²SCAN relaxed the atoms to about 0.025 eV/Å, and ran climbing-image elastic bands to 0.06, at the one k-point (¼, ¼, ¼) and without the program's default test that a top has only one unstable direction. Its energies are single points with a search for lower electronic states, on a shifted 2×2×2 mesh, with a smooth cutoff centred on 510 eV, and are extrapolated to no smearing. PBEsol and RPBE have the same structures, scaled to the host's volume in that functional, with no relaxation or search of their own, so a very low barrier can come out negative. They start from r²SCAN's state, or for a foreign guest from V to Ni afresh, with a moment on it.", "search": "The learned potential PET-MAD-S 1.6 tried 24 random vacancies, each with up to three of its nearest like atoms. 23 stayed open at both ends of a hop with a barrier, and each took its easiest such hop. r²SCAN ran 12 of them for the host's own atom, and these are among those that it confirmed. So they aren't a fair sample of all its sites, and probably favour that atom over a guest. A guest starts from that atom's band. The potential also relaxed three bowed paths for it, and r²SCAN ran the lowest that went another way, if that was about as low. Other neighbours' hops, and the vacancy's way back round the guest, weren't tried.", "definitions": "The substitution energy is that of exchanging a host atom for the guest, with both elements as reservoirs. It and the binding count from any lower state to which the host relaxed once its atom was put back (host_settled_by_eV). A vacancy's formation energy is against its own element too. The binding is positive where the guest makes the vacancy cheaper to form. The barrier is the path's top over its start. The activation over the host's own atom is the guest's barrier, less that atom's on the same hop and less the binding. An element's reference is its crystal, relaxed in each functional: hexagonal close-packed Mg; hexagonal close-packed Ti. A rate is (kT/h) exp(−barrier/kT), with that prefactor assumed, for a guest that is already at the start. It ignores the hop back, and so is no rate of diffusion. Neighbours lie within 0.45 Å of the sum of the two covalent radii. Charges and volumes are Bader's, and are null where the program warned of unstable basins at or beside the guest, and for Be, whose charges proved erratic. Moments are Hirshfeld's, and in a host that is otherwise no magnet a small one on the cell alone may be an artefact. atoms_near lists those within 3.6 Å of the guest, by their x, y and z from it in Å. band is at the one k-point, and gives each image's distance of the guest from its start in Å, and its energy in eV. Of the other bands, an unfinished one was usually stopped as too high, so its top is no saddle, and one to no well ends under 0.05 eV below its top. band's_warnings are the program's own codes. estimated_change_at_a_relaxed_volume_eV comes from the pressures and the bulk modulus, and isn't included in any value.", "lab_check": "This sort of host hasn't been checked. In metallic glasses, changes between guests in the main method's mean activation over the host's own atom missed those in measured activation energies of diffusion by 105% of their size.", "known_errors": "Sites differ, and one guest's barriers in one host scatter by a median 60% of their mean. A missed path leaves a barrier too high. Twice as many bowed paths from another seed moved 48 barriers by a mean of 0.000 eV (0.0% of their mean size). Going from the one k-point to the mesh moved 1309 barriers of voids and vacancies by a mean of 0.05 eV (5% of their mean size), and a 3×3×3 mesh then moved 16 voids' barriers by a mean of 0.02 eV (1% of their mean size). VASP's r²SCAN, on the same structures, differed from 23 barriers by a mean of 0.005 eV (0.5% of their mean size). The test of a top's order left 13 voids' barriers unchanged, 12 of them in metallic glasses. Three more, in trial cells of nitrides, gave no comparison, as the repeat found a lower start. No larger cell was tried.", "the_host": {"cells": "3 periodic cells with no surface, chosen from four or five for a low energy and no strong Bragg peak, though so small a cell can be partly ordered or demixed. Learned potentials quenched them from the melt (NEP89, under 1 GPa, at about 400 K/ps; PET-MAD-S 1.6 at about 200 K/ps), with springs to keep hot anions from pairing. The learned PET-MAD-S 1.6 annealed each briefly and kept whichever of 430 or more local disturbances, swaps of unlike atoms among them, lowered it, and r²SCAN relaxed it to about zero stress. Such a glass can still settle further, and a deposited film can be more porous, less pure or crystalline.", "atoms_in_a_cell": {"Al": 18, "N": 60, "Ti": 42}, "in_r²SCAN_without_spin": {"density_g_cm3": 4.16, "one_cell's_rough_bulk_modulus_GPa": 170, "states_at_the_Fermi_level_per_eV_and_atom": 0.29, "mean_Bader_charges_e": {"Al": 2.34, "N": -1.94, "Ti": 1.77}}}, "over_the_hops": {"on_Ti_sites": {"substitution_energy_eV": {"count": 4, "mean": {"r²SCAN": 1.02, "PBEsol": 1.32, "RPBE": 1.02}, "r²SCAN's_range": [0.8, 1.24], "r²SCAN's_standard_error": 0.12, "methods'_agreement_beyond_0.05_eV": {"on_each_member's_sign": {"agree": 4, "disagree": 0}, "on_each_pair's_order": {"agree": 4, "disagree": 1, "too_close_to_tell": 1}}}, "binding_to_the_vacancy_eV": null, "barrier_eV": {"count": 3, "mean": {"r²SCAN": 0.4, "PBEsol": 0.32, "RPBE": 0.3}, "r²SCAN's_range": [0.21, 0.77], "r²SCAN's_standard_error": 0.18, "methods'_agreement_beyond_0.05_eV": {"on_each_member's_sign": {"agree": 3, "disagree": 0}, "on_each_pair's_order": {"agree": 2, "disagree": 0, "too_close_to_tell": 1}}}, "activation_over_the_host's_own_atom_eV": null}}, "hops": [{"hop": 1, "cell": 1, "between_sites_of": "Ti", "no_binding": "The guest's places with and without the vacancy are 1.3 Å apart, so the difference between two sites might count as binding.", "doubts": ["At the start, the guest lies over 1 Å from its place in the hop of the host's own atom."], "barrier_eV": {"r²SCAN": 0.21, "PBEsol": 0.16, "RPBE": 0.16}, "end_over_start_eV": {"r²SCAN": 0.08, "PBEsol": 0.11, "RPBE": 0.03}, "substitution_energy_eV": {"r²SCAN": 0.8, "PBEsol": 1.1, "RPBE": 0.82}, "barrier_of_the_host's_own_atom_eV": {"r²SCAN": 0.31, "PBEsol": 0.4, "RPBE": 0.37}, "vacancy's_formation_energy_with_no_guest_eV": {"r²SCAN": 3.22, "RPBE": 2.9}, "log10_of_the_hop's_rate_per_s": {"100 °C": {"r²SCAN": 10.1, "PBEsol": 10.8, "RPBE": 10.7, "spread": 0.7}, "400 °C": {"r²SCAN": 11.6, "PBEsol": 12.0, "RPBE": 12.0, "spread": 0.4}}, "in_r²SCAN": {"with_no_vacancy": {"distance_from_the_site_Å": 0.1, "neighbours": {"Al": {"count": 1, "shortest_Å": 3.01, "mean_Å": 3.01}, "N": {"count": 4, "shortest_Å": 2.0, "mean_Å": 2.1}, "Ti": {"count": 7, "shortest_Å": 2.81, "mean_Å": 3.05}}, "charge_e": 1.69, "volume_Å³": 5.4, "moment_μB": 0.0}, "at_the_start": {"neighbours": {"N": {"count": 4, "shortest_Å": 2.04, "mean_Å": 2.16}, "Ti": {"count": 5, "shortest_Å": 2.86, "mean_Å": 3.2}}, "charge_e": 1.71, "volume_Å³": 5.8, "moment_μB": 0.0, "cell's_moment_μB": 0.5, "atoms_near": "N 1.05 1.37 1.09; N -1.93 0.42 -0.60; N 0.27 -1.75 -1.20; N 0.56 -1.42 1.84; Ti -0.08 -2.81 0.54; Ti 0.68 0.27 2.90; Al -1.47 -1.87 -2.06; Al 0.84 -1.13 -2.94; Ti -3.15 -0.87 0.10; Al -1.26 1.08 -2.83; N -2.01 -2.60 0.40; N -0.08 2.51 -2.18; N -1.01 1.36 2.93; Ti 0.04 2.83 1.90; Ti 2.89 1.23 1.39; N 3.43 -0.55 0.63"}, "at_the_top": {"neighbours": {"Al": {"count": 1, "shortest_Å": 2.78, "mean_Å": 2.78}, "N": {"count": 3, "shortest_Å": 1.97, "mean_Å": 2.05}, "Ti": {"count": 3, "shortest_Å": 3.1, "mean_Å": 3.21}}, "charge_e": 1.7, "volume_Å³": 6.1, "moment_μB": 0.0, "cell's_moment_μB": 0.9, "atoms_near": "N -1.82 -0.50 -0.59; N 1.13 0.40 1.59; N 0.15 1.49 -1.61; Al -1.36 -0.02 -2.43; N 0.35 -2.72 -0.67; N -0.61 2.90 0.72; Ti 0.12 1.88 2.46; Ti 2.11 1.29 -1.88; Al 0.84 -2.08 -2.38; Al -3.22 0.71 -0.12; N 1.91 -0.61 -2.65; Al -1.50 -2.71 -1.41; Ti 0.75 -0.78 3.25; Ti 0.56 3.39 -0.71; Ti 2.99 0.23 1.81; N -0.92 0.37 3.41; N 0.79 -2.52 2.42"}, "moving_most_across_the_top": "the guest", "at_the_end": {"neighbours": {"Al": {"count": 2, "shortest_Å": 2.83, "mean_Å": 2.92}, "N": {"count": 4, "shortest_Å": 1.96, "mean_Å": 2.07}, "Ti": {"count": 3, "shortest_Å": 2.77, "mean_Å": 3.0}}, "charge_e": 1.7, "volume_Å³": 5.6, "moment_μB": 0.0, "cell's_moment_μB": 0.9}, "jump_Å": 1.72, "neighbours_left_behind": 6, "other_atoms_that_moved_over_1_Å": ["N 1.2"], "band": [[0.0, 0.0], [0.0, 0.01], [0.1, 0.02], [0.1, 0.03], [0.2, 0.09], [0.2, 0.14], [0.3, 0.09], [0.6, 0.13], [1.1, 0.21], [1.4, 0.15], [1.7, 0.06]], "moved_with_spin": false, "rise_in_the_cell's_pressure_from_start_to_top_GPa": -0.04, "estimated_change_at_a_relaxed_volume_eV": {"barrier": 0.0}}}, {"hop": 2, "cell": 1, "between_sites_of": "Ti", "no_binding": "Beside the vacancy the guest led to an arrangement that is lower for the host's own atom too, and that gain would count as binding.", "doubts": ["Some of these results are doubtful; see the notes after them."], "barrier_eV": {"r²SCAN": 0.77, "PBEsol": 0.57, "RPBE": 0.54}, "end_over_start_eV": {"r²SCAN": -0.08, "PBEsol": -0.15, "RPBE": -0.12}, "substitution_energy_eV": {"r²SCAN": 1.24, "PBEsol": 1.49, "RPBE": 1.31}, "barrier_of_the_host's_own_atom_eV": {"r²SCAN": 0.92, "PBEsol": 0.98, "RPBE": 0.81}, "log10_of_the_hop's_rate_per_s": {"100 °C": {"r²SCAN": 2.5, "PBEsol": 5.2, "RPBE": 5.5, "spread": 3.0}, "400 °C": {"r²SCAN": 7.4, "PBEsol": 8.9, "RPBE": 9.1, "spread": 1.7}}, "in_r²SCAN": {"with_no_vacancy": {"distance_from_the_site_Å": 0.1, "neighbours": {"Al": {"count": 2, "shortest_Å": 2.72, "mean_Å": 2.79}, "N": {"count": 4, "shortest_Å": 2.13, "mean_Å": 2.23}, "Ti": {"count": 5, "shortest_Å": 2.92, "mean_Å": 3.18}}, "charge_e": null, "moment_μB": 0.0, "cell's_moment_μB": 0.1}, "at_the_start": {"neighbours": {"Al": {"count": 1, "shortest_Å": 2.73, "mean_Å": 2.73}, "N": {"count": 3, "shortest_Å": 2.08, "mean_Å": 2.11}, "Ti": {"count": 3, "shortest_Å": 2.86, "mean_Å": 3.01}}, "charge_e": 1.65, "volume_Å³": 6.1, "moment_μB": 0.0, "cell's_moment_μB": 1.2, "atoms_near": "N 1.40 0.06 1.53; N -1.23 1.56 0.75; N -0.13 0.80 -1.98; Al -1.19 -2.40 -0.51; Ti -0.65 2.53 -1.16; Ti -1.07 0.75 2.68; Al 2.92 -0.77 0.77; Ti -0.43 -0.76 -3.08; Al -3.02 1.57 0.15; N 1.86 2.83 0.94; N -0.61 -1.00 3.32; N 2.66 -2.30 -0.23; Ti -0.05 3.22 1.43; Ti 1.38 -2.90 -1.52"}, "at_the_top": {"neighbours": {"Al": {"count": 2, "shortest_Å": 2.65, "mean_Å": 2.86}, "N": {"count": 3, "shortest_Å": 2.06, "mean_Å": 2.25}, "Ti": {"count": 5, "shortest_Å": 2.75, "mean_Å": 3.11}}, "charge_e": 1.69, "volume_Å³": 5.9, "moment_μB": 0.0, "atoms_near": "N -1.35 1.07 -1.13; N 1.17 -1.74 0.72; N 0.24 0.43 2.41; N 0.24 -1.39 -2.20; Al 1.83 -0.46 1.86; N 1.28 2.04 -1.27; Ti 0.09 -2.70 -0.56; Ti -1.64 -0.58 -2.24; Al -2.38 -1.79 0.74; Al 1.86 2.46 0.56; Ti -1.76 2.74 -0.16; N 2.93 0.92 1.13; Ti -0.32 2.18 -2.46; Ti -1.52 0.76 2.95; N -2.38 1.88 1.62"}, "moving_most_across_the_top": "the guest", "at_the_end": {"neighbours": {"Al": {"count": 2, "shortest_Å": 2.8, "mean_Å": 2.86}, "N": {"count": 4, "shortest_Å": 2.02, "mean_Å": 2.18}, "Ti": {"count": 4, "shortest_Å": 2.86, "mean_Å": 3.24}}, "charge_e": 1.71, "volume_Å³": 5.5, "moment_μB": 0.0, "cell's_moment_μB": 0.6}, "jump_Å": 3.53, "neighbours_left_behind": 6, "other_atoms_that_moved_over_1_Å": [], "band": [[0.0, 0.0], [0.0, 0.02], [0.2, 0.16], [0.6, 0.43], [1.0, 0.55], [1.6, 0.7], [1.9, 0.58], [2.6, 0.26], [3.1, 0.13], [3.5, -0.15]], "moved_with_spin": false, "rise_in_the_cell's_pressure_from_start_to_top_GPa": 0.4, "estimated_change_at_a_relaxed_volume_eV": {"barrier": -0.01}}, "notes_on_the_results": {"doubts": ["At the start, a host atom lies over 1 Å from its place in the hop of the host's own atom.", "At the end, the guest lies over 1 Å from its place in the hop of the host's own atom."]}}, {"hop": 3, "cell": 2, "between_sites_of": "Ti", "no_barrier": "The guest hardly rests at its start, as its path rises by under 0.05 eV, on the band or in the single points.", "no_binding": "The pair falls from its start with hardly any barrier, so that is no resting place.", "substitution_energy_eV": {"r²SCAN": 1.19, "PBEsol": 1.59, "RPBE": 1.1}, "barrier_of_the_host's_own_atom_eV": {"r²SCAN": 0.62, "PBEsol": 0.72, "RPBE": 0.52}, "vacancy's_formation_energy_with_no_guest_eV": {"r²SCAN": 2.84, "PBEsol": 3.07, "RPBE": 2.36}, "in_r²SCAN": {"with_no_vacancy": {"distance_from_the_site_Å": 0.3, "neighbours": {"N": {"count": 5, "shortest_Å": 2.02, "mean_Å": 2.17}, "Ti": {"count": 7, "shortest_Å": 2.63, "mean_Å": 2.84}}, "charge_e": 1.7, "volume_Å³": 4.8, "moment_μB": 0.0, "cell's_moment_μB": 0.1}, "at_the_start": {"neighbours": {"Al": {"count": 1, "shortest_Å": 2.99, "mean_Å": 2.99}, "N": {"count": 5, "shortest_Å": 1.96, "mean_Å": 2.18}, "Ti": {"count": 6, "shortest_Å": 2.67, "mean_Å": 2.87}}, "charge_e": 1.7, "volume_Å³": 5.1, "moment_μB": 0.0, "cell's_moment_μB": 1.1, "atoms_near": "N 0.41 1.54 -1.13; N 0.11 -2.00 -0.26; N -1.89 -0.46 -1.19; N -1.51 1.54 0.83; N 0.96 1.00 1.86; Ti -0.88 0.48 2.47; Ti -0.94 0.94 -2.43; Ti 0.02 2.75 0.42; N -2.17 -0.74 1.63; Ti -1.85 -2.09 0.38; Ti -0.57 -1.99 -2.04; Al 2.69 0.69 1.10; Ti -3.24 0.53 0.39; N 0.11 -0.57 -3.30; N -0.06 -1.46 3.18; N 3.47 0.41 -0.64"}}}, {"hop": 4, "cell": 3, "between_sites_of": "Ti", "no_binding": "The guest's places with and without the vacancy are 1.2 Å apart, so the difference between two sites might count as binding.", "doubts": ["Some of these results are doubtful; see the notes after them."], "barrier_eV": {"r²SCAN": 0.22, "PBEsol": 0.24, "RPBE": 0.19}, "end_over_start_eV": {"r²SCAN": 0.21, "PBEsol": 0.21, "RPBE": 0.17}, "substitution_energy_eV": {"r²SCAN": 0.84, "PBEsol": 1.1, "RPBE": 0.85}, "barrier_of_the_host's_own_atom_eV": {"r²SCAN": 0.59, "PBEsol": 0.45, "RPBE": 0.56}, "vacancy's_formation_energy_with_no_guest_eV": {"r²SCAN": 2.75, "PBEsol": 3.31, "RPBE": 2.3}, "log10_of_the_hop's_rate_per_s": {"100 °C": {"r²SCAN": 9.9, "PBEsol": 9.7, "RPBE": 10.4, "spread": 0.7}, "400 °C": {"r²SCAN": 11.5, "PBEsol": 11.4, "RPBE": 11.7, "spread": 0.3}}, "in_r²SCAN": {"with_no_vacancy": {"distance_from_the_site_Å": 0.1, "neighbours": {"Al": {"count": 3, "shortest_Å": 2.69, "mean_Å": 2.78}, "N": {"count": 5, "shortest_Å": 2.07, "mean_Å": 2.15}, "Ti": {"count": 4, "shortest_Å": 2.83, "mean_Å": 3.12}}, "charge_e": 1.71, "volume_Å³": 4.8, "moment_μB": 0.0, "cell's_moment_μB": 0.9}, "at_the_start": {"neighbours": {"Al": {"count": 1, "shortest_Å": 2.78, "mean_Å": 2.78}, "N": {"count": 4, "shortest_Å": 2.06, "mean_Å": 2.09}, "Ti": {"count": 5, "shortest_Å": 3.0, "mean_Å": 3.3}}, "charge_e": 1.72, "volume_Å³": 5.5, "moment_μB": 0.0, "cell's_moment_μB": 0.9, "atoms_near": "N -1.02 -1.59 -0.81; N 0.57 0.02 2.01; N 1.89 0.89 -0.16; N -0.64 1.84 -0.88; Al 1.69 1.48 1.64; Ti 1.30 2.58 -0.82; Al -2.71 -1.04 -1.23; N 1.48 -1.97 -2.03; Ti -0.23 -1.05 -3.00; Al -0.88 -0.56 3.05; N -1.77 1.89 1.95; Al -1.73 2.80 0.29; N -3.33 0.12 0.13; Ti -1.66 -2.86 0.82; Ti 0.13 -3.10 -1.46; Ti 1.68 -1.41 2.66; N 0.15 -3.52 0.42"}, "at_the_top": {"neighbours": {"Al": {"count": 1, "shortest_Å": 2.87, "mean_Å": 2.87}, "N": {"count": 4, "shortest_Å": 2.02, "mean_Å": 2.14}, "Ti": {"count": 6, "shortest_Å": 2.93, "mean_Å": 3.18}}, "charge_e": 1.72, "volume_Å³": 5.5, "moment_μB": 0.0, "cell's_moment_μB": 0.4, "atoms_near": "N 1.34 1.51 -0.08; N -1.63 -1.04 -0.71; N -0.01 0.56 2.05; N 0.85 -1.23 -1.83; Al 1.03 2.06 1.71; N -1.20 2.49 -0.81; N -0.43 -2.84 0.50; Ti -0.48 -2.53 -1.41; Ti -0.85 -0.42 -2.91; N 2.35 -1.40 1.40; Ti 1.09 -0.80 2.81; Ti 2.91 1.21 -1.02; Ti 0.69 3.17 -0.73; Ti -2.28 -2.26 0.88; Al -1.50 0.09 3.08; Al -3.27 -0.39 -1.09; Ti 1.22 -3.04 1.22"}, "moving_most_across_the_top": "the guest", "at_the_end": {"neighbours": {"Al": {"count": 1, "shortest_Å": 2.91, "mean_Å": 2.91}, "N": {"count": 4, "shortest_Å": 2.04, "mean_Å": 2.14}, "Ti": {"count": 6, "shortest_Å": 2.86, "mean_Å": 3.13}}, "charge_e": 1.72, "volume_Å³": 5.4, "moment_μB": 0.0, "cell's_moment_μB": 0.2}, "jump_Å": 1.11, "neighbours_left_behind": 2, "other_atoms_that_moved_over_1_Å": [], "band": [[0.0, 0.0], [0.0, 0.03], [0.0, 0.07], [0.1, 0.08], [0.2, 0.1], [0.6, 0.2], [0.9, 0.22], [1.1, 0.21]], "moved_with_spin": false, "rise_in_the_cell's_pressure_from_start_to_top_GPa": 0.14, "estimated_change_at_a_relaxed_volume_eV": {"barrier": -0.01}}, "notes_on_the_results": {"doubts": ["The end lies under 0.05 eV below the top, on the band or in the single points, so the guest may fall straight back."]}}], "run_times": ["r²SCAN relaxations and elastic bands in our DFT code, for a hop into a vacancy, 4 runs (119 atoms): 36 to 44 s each on one H200.", "searches for lower electronic states, and single points in r²SCAN, PBEsol and RPBE, in our DFT code, 6 runs (119 to 120 atoms): 34 to 154 s each on one H200.", "a search for paths on the learned potential PET-MAD-S 1.6, 4 runs (119 atoms): 191 to 496 s each on 4 vCPUs (Intel Xeon).", "r²SCAN relaxations and elastic bands in our DFT code, for a hop into a vacancy, 4 runs (119 atoms): 30 to 34 s each on one H100.", "searches for lower electronic states, and single points in r²SCAN, PBEsol and RPBE, in our DFT code, 9 runs (119 to 120 atoms): 32 to 189 s each on one H100.", "r²SCAN relaxations in our DFT code, of a guest on the host's site, 4 runs (120 atoms): 96 to 392 s each on 8 vCPUs (AMD EPYC, Intel Xeon).", "r²SCAN relaxation of an element's crystal in our DFT code, 2 runs (2 atoms): 7 to 12 s each on 8 vCPUs (AMD EPYC).", "PBEsol relaxation of an element's crystal in our DFT code, 2 runs (2 atoms): 6 to 8 s each on 8 vCPUs (AMD EPYC).", "RPBE relaxation of an element's crystal in our DFT code, 2 runs (2 atoms): 7 to 8 s each on 8 vCPUs (AMD EPYC)."]}